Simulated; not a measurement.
{"layers_of": "Br", "formula": "Br", "series": "Only the coverage changes.", "face": "Mo(110)", "about": "Part of a network of reactions for the thermal atomic layer deposition of Mo on itself. The slab was cut from the crystal at rev-vdW-DF2's lattice (a = 3.149 Å), and is 6.7 Å thick, with its lowest 50% of atoms held. In rev-vdW-DF2's tests of this slab with Cl, CO and an adatom, a finer k-mesh than the energies' moved an energy of adsorption by up to 0.03 eV (1.5%), a wider cell (where the site was the same) by 0.02 eV (0.8%), and more held layers by 0.02 eV (0.9%), where the percentages are of those energies' mean size. ", "method": "Plane-wave PAW DFT in our DFT code. rev-vdW-DF2 made the structures and vibrations, from starts that learned potentials proposed, and r²SCAN+rVV10, optB88-vdW and RPBE are single points on those structures. optB88-vdW is close kin to rev-vdW-DF2, so their agreement shows little. RPBE has no dispersion, so it binds large fragments too weakly, to the slab and to each other. A star marks what is adsorbed. Energies are electronic, with no zero-point energy unless they say so. PET-MAD ran with D3 dispersion. The slab is Mo64, with its lowest 32 atoms held, in a cell of 1.12 nm² by 22.5 Å, with a dipole correction. Its k-mesh is 2×2 shifted for structures and 3×3 for energies, which are extrapolated from a Gaussian smearing of 0.2 eV. Each energy had a search for lower electronic states. rev-vdW-DF2's also tested for a magnet, and the other methods have spin only where it found one. Each layer is the lowest that was found with every copy whole and touching the slab, and with no atom of the slab over about 1.8 Å from its site. It has to repeat with the cell, so an order that doesn't fit is missed. Copies may not come within bonding distance, of about 1.25 single bonds, except by metal, Si or B atoms, or as bare P. Nothing here tests a layer against breaking up, or against a compound of the film.", "known_errors": ["Against 9 binding energies of H, O and small molecules on Ru, Rh and Ir, derived from measurements, the mean absolute error was 0.33 eV (29% of the mean size) in rev-vdW-DF2, 0.49 (43%) in r²SCAN+rVV10, 0.33 (29%) in optB88-vdW and 0.29 (25%) in RPBE. In rev-vdW-DF2, all of them were too strong. RPBE's error is mostly that of NH₃ and two alkanes, which it binds too weakly or not at all. In rev-vdW-DF2, 7 differences between them of over 0.2 eV (0.61 on average) were 25% off, and 100% had the right sign. So rev-vdW-DF2 missed our pass mark (0.2 eV and 25%, with differences under 50% off and 85% right in sign). Trends between faces are barely tested. No measured case had a halogen, a precursor or a large ligand, or was on Mo or a compound.", "Against the 7 densest layers seen in vacuum on Ru and Rh, the mean absolute error was 0.10 of a layer (17% of the mean size) in rev-vdW-DF2, 0.14 (23%) in r²SCAN+rVV10, 0.10 (17%) in optB88-vdW and 0.08 (14%) in RPBE. Ours end where one more molecule binds by under 30 kT, partly at assumed temperatures, and Cl's and Br's were 56% and 31% too dense in rev-vdW-DF2, though slow sticking may limit the measured ones. Against 2 measured falls of binding with coverage on Ru, the mean absolute error was 0.18 eV (41% of the mean size) in rev-vdW-DF2, 0.15 (34%) in r²SCAN+rVV10, 0.18 (40%) in optB88-vdW and 0.07 (16%) in RPBE. So rev-vdW-DF2 met our pass mark (20% in the layers, and 0.2 eV and 50% in the falls). No measured case was of a large ligand, or on Mo or a compound.", "For 42 random fragments and faces, a search twice as long from another seed differed by 0.010 eV a copy on average over 216 counts (4% of their mean change with coverage), and 0.24 at worst, where no atom of the slab had moved by over 0.8 Å. Where one had, it was 0.037 eV a copy on average over 69 counts (11% of their mean change with coverage), and 0.23 at worst.", "In 54 random cases with no spin in the narrower cells, VASP's r²SCAN+rVV10 gave the changes in a copy's mean energy with coverage within 0.011 eV of this program's on average (2.4% of their mean size), and 0.05 eV at worst."], "search": "At each count the learned potential PET-MAD began 64 to 80 relaxations, of ordered and random arrangements and of changes to the lowest. Another learned potential also ranked the lowest, with short anneals. DFT relaxed up to 4 of each count, and a lower one may exist.", "reaction": "½ Br2(g) → Br*", "how_to_read": "A further copy's energy is the mean for those added since the row before. Structures have z from the clean slab's highest atom. Only the last listed copy vibrates, with everything else still, and it needn't be a typical one.", "clean_face_in_rev-vdW-DF2": {"sides_Å": [[10.91, 0.0], [-3.64, 10.28]], "repeats_of_its_smallest_cell": 16, "work_function_eV": 4.84, "highest_atoms_Å": "Mo 0.00 0.00 -2.14; Mo -0.91 2.57 -2.14; Mo -1.82 5.14 -2.14; Mo -2.73 7.71 -2.14; Mo 2.73 0.00 -2.14; Mo 1.82 2.57 -2.14; Mo 0.91 5.14 -2.14; Mo 0.00 7.71 -2.14; Mo 5.45 0.00 -2.14; Mo 4.54 2.57 -2.14; Mo 3.64 5.14 -2.14; Mo 2.73 7.71 -2.14; Mo 8.18 0.00 -2.14; Mo 7.27 2.57 -2.14; Mo 6.36 5.14 -2.14; Mo 5.45 7.71 -2.14; Mo 0.91 1.28 0.00; Mo 0.00 3.86 0.00; Mo -0.91 6.43 0.00; Mo -1.82 9.00 0.00; Mo 3.64 1.29 0.00; Mo 2.73 3.86 0.00; Mo 1.82 6.43 0.00; Mo 0.91 9.00 0.00; Mo 6.36 1.29 0.00; Mo 5.45 3.86 0.00; Mo 4.54 6.43 0.00; Mo 3.64 9.00 0.00; Mo 9.09 1.29 0.00; Mo 8.18 3.86 0.00; Mo 7.27 6.43 0.00; Mo 6.36 9.00 0.00"}, "layers": [{"copies": 1, "per_nm²": 0.9, "each_further_copy_eV": {"rev-vdW-DF2": -2.81, "r²SCAN+rVV10": -3.07, "optB88-vdW": -2.8, "RPBE": -2.33, "range": "0.74 eV, 27% of their mean size (0.27 eV without RPBE)", "signs": "agree"}, "in_rev-vdW-DF2": {"copies_by_their_bonds": {"Br to 3 Mo": 1}, "bonds_to_the_slab_Å": {"Br–Mo": "2.63 to 2.71"}, "mean_bader_charge_e": -0.51, "work_function_eV": 4.72, "largest_move_of_a_slab_atom_Å": 0.12, "the_last_copy's_wavenumbers_cm-1": "86 89 159", "structure_Å": "Br -0.57 8.11 2.10"}}, {"copies": 2, "per_nm²": 1.8, "each_further_copy_eV": {"rev-vdW-DF2": -2.86, "r²SCAN+rVV10": -3.13, "optB88-vdW": -2.86, "RPBE": -2.37, "range": "0.76 eV, 27% of their mean size (0.27 eV without RPBE)", "signs": "agree"}, "mean_of_all_copies_eV": {"rev-vdW-DF2": -2.84, "r²SCAN+rVV10": -3.1, "optB88-vdW": -2.83, "RPBE": -2.35}, "in_rev-vdW-DF2": {"copies_by_their_bonds": {"Br to 3 Mo": 2}, "bonds_to_the_slab_Å": {"Br–Mo": "2.65 to 2.70"}, "to_the_nearest_other_copy_Å": "4.39", "mean_bader_charge_e": -0.51, "work_function_eV": 4.61, "largest_move_of_a_slab_atom_Å": 0.11, "the_last_copy's_wavenumbers_cm-1": "87 90 160", "structure_Å": "Br -0.57 8.12 2.10; Br 6.02 7.31 2.10"}}, {"copies": 4, "per_nm²": 3.6, "each_further_copy_eV": {"rev-vdW-DF2": -2.86, "r²SCAN+rVV10": -3.13, "optB88-vdW": -2.85, "RPBE": -2.37, "range": "0.76 eV, 27% of their mean size (0.28 eV without RPBE)", "signs": "agree"}, "mean_of_all_copies_eV": {"rev-vdW-DF2": -2.85, "r²SCAN+rVV10": -3.11, "optB88-vdW": -2.84, "RPBE": -2.36}, "in_rev-vdW-DF2": {"copies_by_their_bonds": {"Br to 3 Mo": 4}, "bonds_to_the_slab_Å": {"Br–Mo": "2.63 to 2.73"}, "to_the_nearest_other_copy_Å": "4.83", "mean_bader_charge_e": -0.52, "work_function_eV": 4.43, "largest_move_of_a_slab_atom_Å": 0.12, "the_last_copy's_wavenumbers_cm-1": "83 87 159", "structure_Å": "Br 5.80 5.56 2.12; Br 7.62 0.41 2.12; Br 0.56 7.30 2.12; Br 2.38 2.15 2.12"}}, {"copies": 6, "per_nm²": 5.3, "each_further_copy_eV": {"rev-vdW-DF2": -2.64, "r²SCAN+rVV10": -2.9, "optB88-vdW": -2.65, "RPBE": -2.09, "range": "0.81 eV, 32% of their mean size (0.26 eV without RPBE)", "signs": "agree"}, "mean_of_all_copies_eV": {"rev-vdW-DF2": -2.78, "r²SCAN+rVV10": -3.04, "optB88-vdW": -2.78, "RPBE": -2.27}, "in_rev-vdW-DF2": {"copies_by_their_bonds": {"Br to 3 Mo": 6}, "bonds_to_the_slab_Å": {"Br–Mo": "2.62 to 2.89"}, "to_the_nearest_other_copy_Å": "3.57 to 3.97", "mean_bader_charge_e": -0.5, "work_function_eV": 4.43, "largest_move_of_a_slab_atom_Å": 0.15, "the_last_copy's_wavenumbers_cm-1": "79 90 160", "structure_Å": "Br 6.93 4.73 2.15; Br -0.41 1.93 2.15; Br 4.95 0.64 2.15; Br 1.66 4.85 2.16; Br -0.75 8.00 2.16; Br 4.89 8.13 2.15"}}, {"copies": 7, "per_nm²": 6.2, "each_further_copy_eV": {"rev-vdW-DF2": -2.21, "r²SCAN+rVV10": -2.43, "optB88-vdW": -2.2, "RPBE": -1.57, "range": "0.86 eV, 41% of their mean size (0.23 eV without RPBE)", "signs": "agree"}, "mean_of_all_copies_eV": {"rev-vdW-DF2": -2.7, "r²SCAN+rVV10": -2.96, "optB88-vdW": -2.69, "RPBE": -2.17}, "in_rev-vdW-DF2": {"copies_by_their_bonds": {"Br to 3 Mo": 6, "Br to 4 Mo": 1}, "bonds_to_the_slab_Å": {"Br–Mo": "2.58 to 3.17"}, "to_the_nearest_other_copy_Å": "3.47 to 3.72", "mean_bader_charge_e": -0.49, "work_function_eV": 4.38, "largest_move_of_a_slab_atom_Å": 0.17, "the_last_copy_is_bonded": "Br to 3 Mo", "the_last_copy's_wavenumbers_cm-1": "85 93 158", "structure_Å": "Br -1.20 4.53 2.14; Br 2.66 9.68 2.20; Br -0.76 8.23 2.20; Br 4.73 2.49 2.11; Br 2.83 5.63 2.20; Br 6.20 7.20 2.19; Br 10.29 0.61 2.14"}}, {"copies": 8, "per_nm²": 7.1, "each_further_copy_eV": {"rev-vdW-DF2": -2.48, "r²SCAN+rVV10": -2.7, "optB88-vdW": -2.5, "RPBE": -1.86, "range": "0.84 eV, 35% of their mean size (0.22 eV without RPBE)", "signs": "agree"}, "mean_of_all_copies_eV": {"rev-vdW-DF2": -2.67, "r²SCAN+rVV10": -2.92, "optB88-vdW": -2.67, "RPBE": -2.13}, "in_rev-vdW-DF2": {"copies_by_their_bonds": {"Br to 3 Mo": 8}, "bonds_to_the_slab_Å": {"Br–Mo": "2.60 to 2.75"}, "to_the_nearest_other_copy_Å": "3.69", "mean_bader_charge_e": -0.48, "work_function_eV": 4.4, "largest_move_of_a_slab_atom_Å": 0.15, "the_last_copy's_wavenumbers_cm-1": "88 92 159", "structure_Å": "Br -0.78 8.27 2.19; Br -1.03 4.59 2.19; Br 2.60 9.73 2.19; Br 6.24 7.16 2.19; Br 2.85 5.70 2.19; Br 6.49 3.12 2.19; Br 10.12 0.55 2.19; Br 2.60 2.02 2.19"}}, {"copies": 9, "per_nm²": 8.0, "each_further_copy_eV": {"rev-vdW-DF2": -1.12, "r²SCAN+rVV10": -1.41, "optB88-vdW": -1.01, "RPBE": -0.3, "range": "1.11 eV, 116% of their mean size (0.40 eV without RPBE)", "signs": "agree"}, "mean_of_all_copies_eV": {"rev-vdW-DF2": -2.5, "r²SCAN+rVV10": -2.76, "optB88-vdW": -2.49, "RPBE": -1.93}, "in_rev-vdW-DF2": {"copies_by_their_bonds": {"Br to 3 Mo": 8, "Br to 4 Mo": 1}, "bonds_to_the_slab_Å": {"Br–Mo": "2.59 to 2.84"}, "to_the_nearest_other_copy_Å": "3.28 to 3.66", "mean_bader_charge_e": -0.47, "work_function_eV": 4.31, "largest_move_of_a_slab_atom_Å": 0.34, "the_last_copy_is_bonded": "Br to 3 Mo", "the_last_copy's_wavenumbers_cm-1": "100 130 147", "structure_Å": "Br 7.14 4.46 2.19; Br 5.45 7.71 2.17; Br 4.12 2.95 2.17; Br -1.83 7.20 2.19; Br 1.83 8.22 2.19; Br 7.40 0.68 2.19; Br 1.41 4.87 2.17; Br -0.49 2.19 2.17; Br 2.23 0.27 2.17"}}, {"copies": 10, "per_nm²": 8.9, "each_further_copy_eV": {"rev-vdW-DF2": -0.97, "r²SCAN+rVV10": -1.16, "optB88-vdW": -0.89, "RPBE": -0.12, "range": "1.04 eV, 132% of their mean size (0.27 eV without RPBE)", "signs": "agree"}, "mean_of_all_copies_eV": {"rev-vdW-DF2": -2.35, "r²SCAN+rVV10": -2.6, "optB88-vdW": -2.33, "RPBE": -1.75}, "in_rev-vdW-DF2": {"copies_by_their_bonds": {"Br to 3 Mo": 8, "Br to 4 Mo": 2}, "bonds_to_the_slab_Å": {"Br–Mo": "2.59 to 2.88"}, "to_the_nearest_other_copy_Å": "3.16 to 3.34", "mean_bader_charge_e": -0.46, "work_function_eV": 4.28, "largest_move_of_a_slab_atom_Å": 0.23, "the_last_copy_is_bonded": "Br to 3 Mo", "the_last_copy's_wavenumbers_cm-1": "124 124 144", "structure_Å": "Br 1.88 0.60 2.23; Br 4.11 3.09 2.18; Br 9.48 2.94 2.17; Br 3.57 7.12 2.23; Br 5.53 0.11 2.11; Br 8.81 -0.24 2.18; Br 7.55 7.95 2.18; Br 1.34 4.62 2.18; Br -0.08 7.61 2.11; Br 6.88 4.77 2.17"}}, {"copies": 12, "per_nm²": 10.7, "each_further_copy_eV": {"rev-vdW-DF2": -0.47, "r²SCAN+rVV10": -0.45, "optB88-vdW": -0.41, "RPBE": 0.32, "range": "0.79 eV, 192% of their mean size (0.06 eV without RPBE)", "signs": "differ, but only by RPBE's"}, "mean_of_all_copies_eV": {"rev-vdW-DF2": -2.03, "r²SCAN+rVV10": -2.24, "optB88-vdW": -2.01, "RPBE": -1.4}, "in_rev-vdW-DF2": {"copies_by_their_bonds": {"Br to 3 Mo": 8, "Br to 1 Mo": 4}, "bonds_to_the_slab_Å": {"Br–Mo": "2.55 to 2.65"}, "to_the_nearest_other_copy_Å": "3.00", "mean_bader_charge_e": -0.41, "work_function_eV": 5.1, "largest_move_of_a_slab_atom_Å": 0.08, "the_last_copy_is_bonded": "Br to 1 Mo", "the_last_copy's_wavenumbers_cm-1": "79 115 150", "structure_Å": "Br 7.61 8.12 2.05; Br 9.43 2.97 2.05; Br 2.16 8.12 2.05; Br 4.54 6.43 2.73; Br 0.91 1.29 2.73; Br -0.34 9.88 2.04; Br 6.93 4.74 2.04; Br 3.98 2.97 2.05; Br -0.91 6.43 2.73; Br 1.48 4.74 2.04; Br 5.11 9.88 2.04; Br 6.36 1.29 2.73"}}, {"copies": 14, "per_nm²": 12.5, "each_further_copy_eV": {"rev-vdW-DF2": 1.67, "r²SCAN+rVV10": 1.72, "optB88-vdW": 1.68, "RPBE": 2.36, "range": "0.69 eV, 37% of their mean size (0.05 eV without RPBE)", "signs": "agree"}, "mean_of_all_copies_eV": {"rev-vdW-DF2": -1.5, "r²SCAN+rVV10": -1.67, "optB88-vdW": -1.48, "RPBE": -0.87}, "in_rev-vdW-DF2": {"copies_by_their_bonds": {"Br to 3 Mo": 8, "Br to 1 Mo": 4, "Br to 2 Mo": 2}, "bonds_to_the_slab_Å": {"Br–Mo": "2.51 to 2.87"}, "to_the_nearest_other_copy_Å": "2.93 to 3.03", "mean_bader_charge_e": -0.38, "work_function_eV": 5.42, "largest_move_of_a_slab_atom_Å": 0.77, "the_last_copy_is_bonded": "Br to 3 Mo", "the_last_copy's_wavenumbers_cm-1": "173 174 206", "structure_Å": "Br 2.13 0.21 1.91; Br 6.91 9.69 3.37; Br 0.31 5.35 1.91; Br 8.73 4.55 3.38; Br 3.20 5.94 2.03; Br 3.92 9.10 2.50; Br 5.02 0.80 2.03; Br -1.99 7.38 1.99; Br 5.74 3.96 2.50; Br 0.86 8.24 2.91; Br 6.02 6.93 2.15; Br -0.17 2.24 1.99; Br 2.68 3.10 2.91; Br 7.84 1.79 2.15"}}], "denser_layers": "The search stopped once further copies bound over 3.5 eV more weakly than a lone one on PET-MAD. Beyond 12 in the cell further copies bind over 3.5 eV more weakly than a lone one in rev-vdW-DF2, so those rows are forced packings. A real layer may saturate well before that.", "lower_structures": ["In rev-vdW-DF2, with 14 in the cell, a start in which a copy rose out of contact with the slab ended 2.94 eV a cell lower, so that layer is at best metastable."], "whether_the_methods_agree_on_further_copies": {"margin_eV": 0.05, "on_each_member's_sign": {"agree": 9, "disagree": 1}, "on_each_pair's_order": {"agree": 42, "disagree": 0, "too_close_to_tell": 3}}, "run_times": ["a search for a fragment's layers with the learned potential PET-MAD (78 atoms): 1,186 s on 16 vCPUs (AMD EPYC).", "anneals by molecular dynamics, and relaxations with a learned potential, and not DFT, 10 runs (65 to 78 atoms): 87 to 156 s each on one shared H100.", "relaxations with a learned potential, and not DFT, 10 runs (65 to 78 atoms): 1 to 2 s each on one shared H100.", "rev-vdW-DF2 relaxation of a slab in our DFT code, 35 runs (64 to 78 atoms): 29 to 133 s each on 16 vCPUs (AMD EPYC).", "rev-vdW-DF2 single point on a slab in our DFT code, with a search for lower electronic states, 12 runs (64 to 78 atoms): 19 to 264 s each on 16 vCPUs (AMD EPYC).", "r²SCAN+rVV10 single point on a slab in our DFT code, with a search for lower electronic states, 11 runs (64 to 78 atoms): 90 to 146 s each on 16 vCPUs (AMD EPYC).", "optB88-vdW single point on a slab in our DFT code, with a search for lower electronic states, 11 runs (64 to 78 atoms): 28 to 56 s each on 16 vCPUs (AMD EPYC).", "RPBE single point on a slab in our DFT code, with a search for lower electronic states, 11 runs (64 to 78 atoms): 27 to 32 s each on 16 vCPUs (AMD EPYC).", "rev-vdW-DF2 force constants of an adsorbate by finite differences in our DFT code, 10 runs (65 to 78 atoms): 51 to 98 s each on 16 vCPUs (AMD EPYC)."]}